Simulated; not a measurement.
{"formula": "C4H8N12O6", "space_group": "P2_1/c", "property": "refractive index and optical absorption", "method": {"name": "r²SCAN+rVV10 by independent particles, moved to HSE06's gap, without excitons, local fields, phonons or spin–orbit coupling", "program": "dft", "known_error": "In our tests on three crystals of molecules or rare-gas atoms the refractive index was 6 to 9% too high, partly because their relaxed cells are denser than the measured ones."}, "notes": ["Local fields, which are strong in a molecule or a molecular ion, would lower the index most along its bonds, and can halve the birefringence, though they hardly changed a carbonate's.", "The onsets rest on HSE06's gap, which is too narrow in such crystals, and leave out excitons, which lower a real edge and so take back much of that error, or reverse it. In our two tests, that gap lay 0.3 and 0.4 eV above the measured edge of absorption.", "The remaining notes are on the crystal's structure and ground state.", "In a crystal of molecules, the gap in r²SCAN+rVV10 was typically 35 to 45% narrower than by G₀W₀ in our tests."], "values": {"refractive_index_at_long_wavelengths": 1.78, "electronic_permittivity": 3.16, "refractive_index_at_589_nm": 1.85, "refractive_index_at_589_nm_by_polarisation": {"at 53° from c": 1.46, "along b": 1.96, "at 25° from a": 2.06}, "birefringence_at_long_wavelengths": 0.504, "birefringence_at_589_nm": 0.601, "abbe_number": 12, "onset_of_direct_absorption_at_1_per_μm_eV": 3.16, "onset_above_band_gap_eV": 0.0, "onset_of_direct_absorption_at_10_per_μm_eV": 3.32, "direct_absorption_at_589_nm_per_μm": 0, "efficiency_of_an_ideal_solar_cell_0.5_μm_thick_by_direct_absorption_percent": 3.1}, "structure": {"cell": {"a": 7.219, "b": 8.819, "c": 9.967, "beta": 118.04}, "sites": [["C", "4e", 0.0212, 0.213, 0.4661], ["C", "4e", 0.2187, 0.1752, 0.8766], ["H", "4e", 0.0839, 0.6992, 0.9854], ["H", "4e", 0.3068, 0.1049, 0.3329], ["H", "4e", 0.2938, 0.5416, 0.3606], ["H", "4e", 0.4134, 0.0928, 0.797], ["O", "4e", 0.2848, 0.7469, 0.8798], ["O", "4e", 0.3936, 0.5698, 0.7805], ["O", "4e", 0.4886, 0.2017, 0.1989], ["N", "4e", 0.0542, 0.0029, 0.9665], ["N", "4e", 0.0855, 0.1477, 0.937], ["N", "4e", 0.1028, 0.1048, 0.4242], ["N", "4e", 0.2236, 0.1735, 0.3684], ["N", "4e", 0.3139, 0.4303, 0.3408], ["N", "4e", 0.3965, 0.7053, 0.8212]], "relaxed_in": "r²SCAN+rVV10", "starting_structure": "a measured one from the Crystallography Open Database"}, "ground_state": {"method": "r²SCAN+rVV10", "program": "dft", "energy_above_hull_meV_per_atom": 501, "magnetic_order": "none"}, "notes_on_the_results": {"notes": ["Every transition is moved up by 0.96 eV, which makes the least direct gap 3.16 eV, as in HSE06. That is also its band gap.", "The transition across r²SCAN+rVV10's least direct gap, at Γ, is weak: its Kane energy 2|p|²/m is 0.55 eV, as a mean over polarisations. The first transition at that point whose mean Kane energy is 1 eV or more lies 3.00 eV higher.", "Some polarisation reaches 1 per μm at 3.16 eV, and at 3.43 eV all of them do, a spread of 0.27 eV. The first polarisation lies at 24° from a and the last at 54° from c, 87° apart.", "Up to 10 eV, the mean ε₂, smoothed by 0.1 eV, has 7 peaks, of which the lowest in energy and the most prominent are 2.4 at 3.5 eV, 1.5 at 5.4 eV, 4.5 at 6.5 eV and 1.1 at 8.3 eV.", "Sunlight (AM1.5G) offers 1.2 mA/cm² above the band gap of 3.16 eV, of which a film 500 nm thick on a mirror, with no reflection at its front, absorbs 1.2. With only the radiative loss of a perfect absorber with that gap, a film's efficiency would be 3.1%.", "The remaining notes are on the crystal's structure and ground state.", "Its volume ends 7% smaller than in the measured structure from which it began. The calculation leaves out thermal and zero-point expansion."]}, "run_times": {"this_property": ["HSE06 single point with band energies (60 atoms, 24 k-points, bands at 4 k-points): 44 s on 32 vCPUs (Intel Xeon).", "r²SCAN+rVV10 single point with independent-particle optics (60 atoms, 36 k-points, 260 bands, k·p interpolation between the k-points): 55 s on 16 vCPUs (Intel Xeon).", "r²SCAN+rVV10 single point with independent-particle optics (60 atoms, 36 k-points, 1 k-point for the optics, 77 empty bands): 43 s on 16 vCPUs (Intel Xeon).", "Together these used 50 vCPU-minutes."]}}